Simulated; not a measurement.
{"formula": "PbAc2I2", "space_group": "R-3m", "property": "Bader charges", "method": {"name": "r²SCAN+rVV10, with Bader's analysis of the density", "program": "our DFT code", "known_error": "In our tests on over 100 crystals, our DFT code's and VASP's mean charges of an element differed by 0.01 e in the median, and by about 0.3 e at most, in perchlorates, where our DFT code's match a calculation with all the electrons."}, "notes": ["A Bader charge is not an oxidation state: in a salt it's usually smaller, and in an alloy it also counts how the atoms share the space.", "Our own script averages the atoms' charges, and gives any maximum of the density on a bond between two like atoms of a non-metal or metalloid to those atoms.", "The values leave out spin–orbit coupling.", "The remaining notes are on the crystal's structure and ground state.", "The ground state's two gaps alone don't show whether spin–orbit coupling has inverted the bands.", "Without spin–orbit coupling, the gap in r²SCAN+rVV10 of a compound of Pb, Bi or Po can be far wider than the real one, as it is in PbTe and Bi₂Te₃.", "With spin–orbit coupling a gap in r²SCAN+rVV10 is usually too narrow, unless the bands are inverted, so it needn't be nearer the real one than the gap without."], "values": {"mean_charges_e": {"Pb": -2.06, "Ac": 1.78, "I": -0.75}, "mean_basin_volumes_Å3": {"Pb": 50.9, "Ac": 29.4, "I": 55.0}}, "structure": {"cell": {"a": 4.834, "c": 32.861}, "sites": [["Pb", "3a", 0, 0, 0], ["Ac", "6c", 0, 0, 0.3895], ["I", "6c", 0, 0, 0.2161]], "relaxed_in": "r²SCAN+rVV10", "starting_structure": "a calculated one from the Open Quantum Materials Database"}, "ground_state": {"method": "r²SCAN+rVV10", "program": "our DFT code", "energy_above_hull_meV_per_atom": 0, "magnetic_order": "none"}, "run_times": {"this_property": ["Our DFT code, r²SCAN+rVV10 single point with Bader charges (5 atoms, 242 k-points): 54 s on 4 vCPUs (Intel Xeon)."]}}